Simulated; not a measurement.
{"formula": "KTi8O16", "space_group": "P-1", "property": "electric field gradients and quadrupole couplings", "method": {"name": "r²SCAN+U (U = 1.4 eV on Ti)", "program": "dft", "known_error": "In our tests on 74 crystals, none a known magnet or with a U, 83 quadrupole couplings lay typically 10% from the measured ones, but small ones can be far off, and in four salts with nearly degenerate d orbitals Fe's Mössbauer splittings were mostly 1.6 to 3 times too large."}, "notes": ["The gradients are for atoms at rest. Vzz is the tensor's principal value of largest size. A coupling is the size of eQVzz/h, for the isotope's tabulated quadrupole moment Q (Stone, IAEA, INDC(NDS)-0833, 2021). A site's number counts its element's sites in the structure's order.", "The gradients are those of the magnetic state, whose order, uneven filling of the orbitals or slight distortion can give a site a gradient or an asymmetry that the structure's symmetry forbids. Where it makes a site's atoms differ, the largest is given. An NQR line leaves out the hyperfine field of that order, which would split it.", "The remaining notes are on the crystal's structure and ground state.", "r²SCAN+U can choose the wrong magnetic order, or give one to a crystal that really has none."], "caution": "Some of these results are doubtful; see the notes after them.", "values": {"sites": {"K": {"Vzz_1e21_V_per_m2": -0.4, "asymmetry": 0.94, "isotope": "39K", "quadrupole_coupling_size_MHz": 0.581, "highest_NQR_line_MHz": 0.331}, "Ti1": {"Vzz_1e21_V_per_m2": -1.65, "asymmetry": 0.92, "Vzz_axis": "at 87° to its shortest bond (to O)", "isotope": "49Ti", "quadrupole_coupling_size_MHz": 9.86, "highest_NQR_line_MHz": 1.92}, "Ti2": {"Vzz_1e21_V_per_m2": 2.16, "asymmetry": 0.15, "Vzz_axis": "at 44° to its shortest bond (to O)", "isotope": "49Ti", "quadrupole_coupling_size_MHz": 12.9, "highest_NQR_line_MHz": 2.76}, "Ti3": {"Vzz_1e21_V_per_m2": 1.92, "asymmetry": 0.75, "Vzz_axis": "at 63° to its shortest bond (to O)", "isotope": "49Ti", "quadrupole_coupling_size_MHz": 11.5, "highest_NQR_line_MHz": 2.31}, "Ti4": {"Vzz_1e21_V_per_m2": 2.33, "asymmetry": 0.62, "Vzz_axis": "at 75° to its shortest bond (to O)", "isotope": "49Ti", "quadrupole_coupling_size_MHz": 13.9, "highest_NQR_line_MHz": 2.86}, "O1": {"Vzz_1e21_V_per_m2": -2.23, "asymmetry": 0.68, "isotope": "17O", "quadrupole_coupling_size_MHz": 1.38, "highest_NQR_line_MHz": 0.385}, "O2": {"Vzz_1e21_V_per_m2": 0.57, "asymmetry": 0.88, "isotope": "17O", "quadrupole_coupling_size_MHz": 0.352, "highest_NQR_line_MHz": 0.095}, "O3": {"Vzz_1e21_V_per_m2": -2.24, "asymmetry": 0.42, "isotope": "17O", "quadrupole_coupling_size_MHz": 1.38, "highest_NQR_line_MHz": 0.402}, "O4": {"Vzz_1e21_V_per_m2": -0.87, "asymmetry": 0.22, "isotope": "17O", "quadrupole_coupling_size_MHz": 0.537, "highest_NQR_line_MHz": 0.16}, "O5": {"Vzz_1e21_V_per_m2": -0.7, "asymmetry": 0.29, "isotope": "17O", "quadrupole_coupling_size_MHz": 0.434, "highest_NQR_line_MHz": 0.128}, "O6": {"Vzz_1e21_V_per_m2": -2.3, "asymmetry": 0.34, "isotope": "17O", "quadrupole_coupling_size_MHz": 1.42, "highest_NQR_line_MHz": 0.418}, "O7": {"Vzz_1e21_V_per_m2": -0.63, "asymmetry": 0.26, "isotope": "17O", "quadrupole_coupling_size_MHz": 0.387, "highest_NQR_line_MHz": 0.115}, "O8": {"Vzz_1e21_V_per_m2": -2.22, "asymmetry": 0.61, "isotope": "17O", "quadrupole_coupling_size_MHz": 1.37, "highest_NQR_line_MHz": 0.388}}}, "structure": {"cell": {"a": 5.946, "b": 7.326, "c": 7.378, "alpha": 87.83, "beta": 78.31, "gamma": 78.22}, "sites": [["K", "1a", 0, 0, 0], ["Ti", "2i", 0.0719, 0.1882, 0.5155], ["Ti", "2i", 0.1671, 0.5125, 0.8173], ["Ti", "2i", 0.3381, 0.4724, 0.1783], ["Ti", "2i", 0.425, 0.8185, 0.4748], ["O", "2i", 0.0254, 0.6266, 0.2942], ["O", "2i", 0.1462, 0.3601, 0.0475], ["O", "2i", 0.1686, 0.7068, 0.6242], ["O", "2i", 0.1704, 0.9491, 0.3634], ["O", "2i", 0.3263, 0.0523, 0.6347], ["O", "2i", 0.3324, 0.2948, 0.377], ["O", "2i", 0.3528, 0.6384, 0.9518], ["O", "2i", 0.4853, 0.3779, 0.7035]], "relaxed_in": "r²SCAN+U (U = 1.4 eV on Ti)", "starting_structure": "a guess, made by putting other elements into another crystal's structure, and relaxing or resizing it with learned potentials"}, "ground_state": {"method": "r²SCAN+U", "program": "dft", "energy_above_hull_meV_per_atom": 11, "magnetic_order": "ferromagnetic", "kind_of_order_is_decided_in_this_method": false}, "notes_on_the_results": {"notes": ["At K, O1, O2, O3, O4, O5, O6, O7 and O8, a coarser mesh of k-points may change the gradient by up to a quarter, or by 0.04 × 10²¹ V/m² where it is small.", "Where the asymmetry is near 1, Vzz's sign and axis say little.", "The remaining notes are on the crystal's structure and ground state.", "The magnetic order is undecided, since the lowest states are too close to rank with confidence.", "The electrons with a U may settle in several states, and this is the lowest that a search found in this cell.", "The ground state's Fermi level lies about 0.2 eV above a gap of about 2.9 eV, with 1 electron between them for every 25 atoms. A functional without exact exchange, or a high symmetry, can spread out a carrier that the real crystal traps.", "The crystal comes out as a metal with its U, which suits insulators: a U favours moments, and an order of charges or orbitals that would open a gap can be missed."]}, "run_times": {"this_property": ["r²SCAN+U single point with electric field gradients, 2 runs (25 atoms, spin-polarised): 1.8 min (175 k-points) and 3.1 min (324 k-points) on 16 vCPUs (Intel Xeon)."]}}